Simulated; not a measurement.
{"series": "Core levels after adsorption of the disubstituted silanes, SiH2X2, on amorphous Si₃N₄ with 4.3 NH₂ and 4.3 NH per nm²", "what_changes": "the group X", "about": "These values are gathered from the members' own records, and the series may have further members that aren't given here. A pair of members is compared in the methods that have both. The methods disagree on it if two put it in opposite orders, each by more than any stated margin, and it's otherwise too close to tell if one is within that margin. Signs are counted likewise. A percentage is null where the mean size is within the margin. Agreement between methods doesn't show that they're right.", "quantities": [{"quantity": "Si 2p3/2 binding energy from the clean face's vacuum level, in eV", "methods_and_checks": ["Plane-wave PAW DFT in VASP 6.6.1, as the difference of total energies with and without a core hole, corrected on a surface for the hole's periodic images. Each functional takes the same structure, which r²SCAN+rVV10 in our DFT code relaxed, mostly from a learned potential's proposal. Each element's binding energies are tied to one measured line, so the functionals' agreement on their size shows little, and it's their changes between members that test them. The runs have a frozen core, and on our test molecules r²SCAN's 2p shifts of Al, Si, P and S were on average 6 to 7% larger than all-electron PySCF's, by up to 0.6 eV, and some metals' were off by as large a share or more. A small shift whose initial- and final-state parts nearly cancel can be off by a larger one. A member with unlike atoms of an element gives the sort that its note names. Unless the quantity names an element, that atom can be of another element from one member to the next, as the one that binds comes first. Outside metals each face has its own zero, its vacuum level, so a change of binding energy between faces includes that of their potentials, and spectra wouldn't show it as it stands. Members can differ in their site and coverage, and their own records have the known errors."], "members": [{"member": "SiH2Cl2", "note": "2p3/2 of Si in SiH2Cl2, bonded to 2 H and 2 Cl, and to N of the surface; its sort is unchecked against measurements", "r²SCAN": 105.91, "HSE06": 105.97, "PBEsol": 105.74}, {"member": "SiH2I2", "note": "2p3/2 of Si in SiH2I2, bonded to 2 H and I, and to N of the surface; its own record has a doubt; its sort is unchecked against measurements", "r²SCAN": 105.17, "HSE06": 105.27, "PBEsol": 105.07}], "agreement": {"margin": 0.1, "all methods": {"on_each_member's_sign": {"agree": 2, "disagree": 0}, "on_each_pair's_order": {"agree": 1, "disagree": 0}}, "HSE06 against r²SCAN": {"on_each_member's_sign": {"agree": 2, "disagree": 0}, "on_each_pair's_order": {"agree": 1, "disagree": 0}, "mean_difference": 0.08, "mean_absolute_difference_as_percent_of_the_mean_size": 0.1, "mean_absolute_difference_in_changes_between_members_as_percent_of_their_mean_size": 5.4}, "PBEsol against r²SCAN": {"on_each_member's_sign": {"agree": 2, "disagree": 0}, "on_each_pair's_order": {"agree": 1, "disagree": 0}, "mean_difference": -0.135, "mean_absolute_difference_as_percent_of_the_mean_size": 0.1, "mean_absolute_difference_in_changes_between_members_as_percent_of_their_mean_size": 9.5}}}, {"quantity": "shift of the named atom's line from the free molecule's, in eV", "methods_and_checks": ["Plane-wave PAW DFT in VASP 6.6.1, as the difference of total energies with and without a core hole, corrected on a surface for the hole's periodic images. Each functional takes the same structure, which r²SCAN+rVV10 in our DFT code relaxed, mostly from a learned potential's proposal. Each element's binding energies are tied to one measured line, so the functionals' agreement on their size shows little, and it's their changes between members that test them. The runs have a frozen core, and on our test molecules r²SCAN's 2p shifts of Al, Si, P and S were on average 6 to 7% larger than all-electron PySCF's, by up to 0.6 eV, and some metals' were off by as large a share or more. A small shift whose initial- and final-state parts nearly cancel can be off by a larger one. A member with unlike atoms of an element gives the sort that its note names. Unless the quantity names an element, that atom can be of another element from one member to the next, as the one that binds comes first. Outside metals each face has its own zero, its vacuum level, so a change of binding energy between faces includes that of their potentials, and spectra wouldn't show it as it stands. Members can differ in their site and coverage, and their own records have the known errors."], "members": [{"member": "SiH2Cl2", "note": "2p3/2 of Si in SiH2Cl2, bonded to 2 H and 2 Cl, and to N of the surface; counted from free SiH2Cl2's Si bonded to 2 H and 2 Cl; its sort is unchecked against measurements", "r²SCAN": -2.94, "HSE06": -2.91, "PBEsol": -2.99}, {"member": "SiH2I2", "note": "2p3/2 of Si in SiH2I2, bonded to 2 H and I, and to N of the surface; counted from free SiH2I2's Si bonded to 2 H and 2 I; its own record has a doubt; its sort is unchecked against measurements", "r²SCAN": -2.85, "HSE06": -2.8, "PBEsol": -2.89}], "agreement": {"margin": 0.1, "all methods": {"on_each_member's_sign": {"agree": 2, "disagree": 0}, "on_each_pair's_order": {"agree": 0, "disagree": 0, "too_close_to_tell": 1}}, "HSE06 against r²SCAN": {"on_each_member's_sign": {"agree": 2, "disagree": 0}, "on_each_pair's_order": {"agree": 0, "disagree": 0, "too_close_to_tell": 1}, "mean_difference": 0.04, "mean_absolute_difference_as_percent_of_the_mean_size": 1.4, "mean_absolute_difference_in_changes_between_members_as_percent_of_their_mean_size": null}, "PBEsol against r²SCAN": {"on_each_member's_sign": {"agree": 2, "disagree": 0}, "on_each_pair's_order": {"agree": 0, "disagree": 0, "too_close_to_tell": 1}, "mean_difference": -0.045, "mean_absolute_difference_as_percent_of_the_mean_size": 1.6, "mean_absolute_difference_in_changes_between_members_as_percent_of_their_mean_size": null}}}, {"quantity": "shift from the substrate's own line, of a surface atom that the species has changed, in eV", "methods_and_checks": ["Plane-wave PAW DFT in VASP 6.6.1, as the difference of total energies with and without a core hole, corrected on a surface for the hole's periodic images. Each functional takes the same structure, which r²SCAN+rVV10 in our DFT code relaxed, mostly from a learned potential's proposal. Each element's binding energies are tied to one measured line, so the functionals' agreement on their size shows little, and it's their changes between members that test them. The runs have a frozen core, and on our test molecules r²SCAN's 2p shifts of Al, Si, P and S were on average 6 to 7% larger than all-electron PySCF's, by up to 0.6 eV, and some metals' were off by as large a share or more. A small shift whose initial- and final-state parts nearly cancel can be off by a larger one. A member with unlike atoms of an element gives the sort that its note names. Unless the quantity names an element, that atom can be of another element from one member to the next, as the one that binds comes first. Outside metals each face has its own zero, its vacuum level, so a change of binding energy between faces includes that of their potentials, and spectra wouldn't show it as it stands. Members can differ in their site and coverage, and their own records have the known errors."], "members": [{"member": "SiH2Cl2", "note": "1s of surface N bonded to 2 H and Si, and to Si of the species; its sort is unchecked against measurements", "r²SCAN": 2.29, "HSE06": 2.26, "PBEsol": 2.08}, {"member": "SiH2I2", "note": "1s of surface N bonded to H and 2 Si, and to Si of the species; its own record has a doubt; its sort is unchecked against measurements", "r²SCAN": 1.47, "HSE06": 1.48, "PBEsol": 1.35}], "agreement": {"margin": 0.1, "all methods": {"on_each_member's_sign": {"agree": 2, "disagree": 0}, "on_each_pair's_order": {"agree": 1, "disagree": 0}}, "HSE06 against r²SCAN": {"on_each_member's_sign": {"agree": 2, "disagree": 0}, "on_each_pair's_order": {"agree": 1, "disagree": 0}, "mean_difference": -0.01, "mean_absolute_difference_as_percent_of_the_mean_size": 1.1, "mean_absolute_difference_in_changes_between_members_as_percent_of_their_mean_size": 4.9}, "PBEsol against r²SCAN": {"on_each_member's_sign": {"agree": 2, "disagree": 0}, "on_each_pair's_order": {"agree": 1, "disagree": 0}, "mean_difference": -0.165, "mean_absolute_difference_as_percent_of_the_mean_size": 8.8, "mean_absolute_difference_in_changes_between_members_as_percent_of_their_mean_size": 11.0}}}]}